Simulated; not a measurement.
{"formula": "Ba2Au2SnP", "space_group": "P-6m2", "property": "electric field gradients and quadrupole couplings", "method": {"name": "r²SCAN", "program": "dft", "known_error": "These runs use's own PAW data, which differ from the ground state's."}, "notes": ["The gradients are for atoms at rest. Vzz is the tensor's principal value of largest size. A coupling is the size of eQVzz/h, for the isotope's tabulated quadrupole moment Q (Stone, IAEA, INDC(NDS)-0833, 2021). A site's number counts its element's sites in the structure's order.", "Spin–orbit coupling is left out, which can move the gradients at and beside Au and Sn. In our tests it moved some heavy elements' by next to nothing, and Bi's in Bi₂Se₃ by over half."], "caution": "Some of these results are doubtful; see the notes after them.", "structure": {"cell": {"a": 4.592, "c": 9.555}, "sites": [["Ba", "2g", 0, 0, 0.2311], ["Au", "1c", "1/3", "2/3", 0], ["Au", "1f", "2/3", "1/3", 0.5], ["Sn", "1d", "1/3", "2/3", 0.5], ["P", "1e", "2/3", "1/3", 0]], "relaxed_in": "r²SCAN", "starting_structure": "a calculated one from the Open Quantum Materials Database"}, "values": {"sites": {"Ba": {"Vzz_1e21_V_per_m2": -3.81, "asymmetry": 0.0, "isotope": "137Ba", "quadrupole_coupling_size_MHz": 21.7, "highest_NQR_line_MHz": 10.9}, "Au1": {"Vzz_1e21_V_per_m2": 44.7, "asymmetry": 0.0, "Vzz_axis": "along c", "isotope": "197Au", "quadrupole_coupling_size_MHz": 592, "highest_NQR_line_MHz": 296}, "Au2": {"Vzz_1e21_V_per_m2": 26.6, "asymmetry": 0.0, "Vzz_axis": "along c", "isotope": "197Au", "quadrupole_coupling_size_MHz": 352, "highest_NQR_line_MHz": 176}, "Sn": {"Vzz_1e21_V_per_m2": -9.92, "asymmetry": 0.0}, "P": {"Vzz_1e21_V_per_m2": -9.5, "asymmetry": 0.0}}}, "ground_state": {"method": "r²SCAN", "program": "dft", "energy_above_hull_meV_per_atom": 43, "magnetic_order": "none"}, "notes_on_the_results": {"notes": ["By Löwdin's projections in the DFT code, Au1's d orbitals hold 9.65 electrons, and dxy + dx²−y² − (dxz + dyz)/2 − dz² is −0.03, with z along the axis of Vzz; Au2's d orbitals hold 9.65 electrons, and dxy + dx²−y² − (dxz + dyz)/2 − dz² is −0.08, with z along the axis of Vzz. These counts move charge from anions to cations, so they compare only between sites with like neighbours, and to about 0.03 electron. A positive imbalance makes Vzz more positive, but uneven p orbitals, which aren't counted, often outweigh it.", "The gradient at Au1 and Au2 is less sure than the known error says. Those of linear gold(I) were 11 to 38% too small, and those of square-planar gold(III) up to 1.9 mm/s off, most of all where the measured one is near zero.", "At Ba, Sn and P, a coarser mesh of k-points may change the gradient by up to a quarter, or by 0.04 × 10²¹ V/m² where it is small."]}, "run_times": {"this_property": ["r²SCAN single point with electric field gradients (6 atoms, 2,916 k-points): 38 s on 4 vCPUs (Intel Xeon).", "r²SCAN single point with electric field gradients on a coarser k-mesh as a check (6 atoms, 1,372 k-points): 22 s on 4 vCPUs (Intel Xeon).", "r²SCAN single point (6 atoms, 726 k-points): 27 s on 4 vCPUs (AMD EPYC).", "Together these used 5.8 vCPU-minutes."]}}